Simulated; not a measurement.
{"material": "amorphous SiO₂/largely crystalline HfO₂ with an oxide layer of Pa, at 3.6×10¹⁴ cations/cm²", "family": "thinner and thicker dipole layers between amorphous silica and largely crystalline hafnia", "design": {"dopant": "Pa", "codopant": null, "share": 50, "cations": 4}, "added_cations_1e14_per_cm2": {"Pa": 3.63}, "method": "Learned potentials made this structure. NEP89 quenched the two films, and PET-MAD relaxed them, and then, with every mass set to 25 u, melted the middle of the stack at 5000 K, held it at 3200 K for 4.5 ps, cooled it to 1400 K in 9 ps and then to 100 K, and relaxed it. r²SCAN at 500 eV (PAW, Γ point, dipole correction) then relaxed it for up to 12 steps, towards 0.12 eV/Å. Atoms tagged 0 stayed where the potentials put them, and those tagged 2 moved as one body. The undoped stacks' and crystalline oxides' values were calculated beforehand in the DFT code, with the same PAW files. A threshold shift is the vacuum step of a blank, which is the same stack with a layer of HfO₂, less this stack's. The blank's layer has as many cations as this one. What HSE06 adds to the blank is taken from a blank with eight. No cell was tested for whether bonds still join the silica to the hafnia.", "check_against_measurements": "At this dose the method failed its check. With La, Al and Y, mean shifts from the blank were 0.165 V off, where predicting no shift gives 0.166, though the three came out in the measured order. From the stack with no layer, which wasn't the check's zero, they were 0.05 V off. The measured values were interpolated or scaled from other doses, and the other elements and quantities are unchecked at this one. No measured shift was compared for Pa.", "limits": "There is no silicon channel, gate metal or fixed charge, and the layer was put at the interface by hand. The potentials have no explicit long-range electrostatics. PET-MAD's energies favour large dipoles more than r²SCAN's do, so it probably exaggerates differences between layers. The slab's free faces can set its gap. The melt's height is fixed by an assumed volume for each oxide, which the added thickness mostly repeats.", "note": "This is one small glass. Its step scatters from glass to glass by 0.6 to 1.2 V, depending on the layer, so only the mean of many is a prediction. A state's shares are as the DFT code divides it among the atoms, and another division would give other shares.", "zero_of_the_shifts": "The blank only adds HfO₂ to HfO₂, which should shift nothing, yet its vacuum step lies 0.21 ± 0.05 V from that of the stack with no layer, for an unknown cause. So the zero of these shifts is unsure by about that much, and those from the blank were mostly more negative than the measured ones.", "threshold_shift_of_all_cells_V": {"mean": -0.233, "standard_error": 0.067, "cells": 126, "mean_from_the_stack_with_no_layer": -0.027}, "r2SCAN": {"vacuum_step_hafnia_less_silica_eV": -2.051, "slab_gap_eV": 2.852, "highest_filled_state_shares": {"Si": 0.01, "O": 0.92, "Hf": 0.02, "Pa": 0.06}, "lowest_empty_state_shares": {"Si": 0.0, "O": 0.1, "Hf": 0.01, "Pa": 0.89}, "threshold_shift_V": 0.227, "largest_force_left_eV_per_angstrom": 0.098, "dopants": {"Pa": {"effective_coordination_number": 5.34, "oxygen_bond_angstrom": 2.184, "share_of_its_oxygens_on_Si": 0.33, "share_of_its_oxygens_on_Hf": 0.67}}, "Si_O_Si_bridges": 42, "oxygens_on_one_Si": 12, "O_O_bonds": 0}, "structure_from_the_learned_potentials": {"cell_angstrom": [10.5, 10.5, 28.0], "elements": "Si O Si O O O O O O Si O O Si O O O Si O O O Si O O O Si O O O O O Si O Si Si Si Si Si Si O O O O O Si Si O O O Si O O Si O Si Si O O Si O Si O O O O Si O O O O O Si O O Hf O O O O O O O O Hf Hf O Hf O O Hf O O O O O O O O O Hf Hf Hf Hf Hf Hf Hf O Hf O O O O O Hf Hf Hf Hf O O O Hf O O O Hf O O O Hf O O O O O Hf Hf O O O O Hf O Hf O O Pa O O O Pa Pa O O O O O Pa O O", "tags": "00101001100001000111111100000101000011100011011011010110011001000110111021122122111211212121211222121211122111121121221122221122221212211212122111111111111111", "positions_angstrom": [[4.132, 8.754, 5.873], [2.688, 8.373, 5.171], [9.011, 8.681, 13.666], [7.721, 10.191, 6.234], [9.112, 8.511, 12.013], [3.812, 10.216, 6.481], [1.936, 1.716, 5.992], [2.319, 2.197, 10.528], [5.713, 8.872, 11.397], [5.612, 3.394, 6.585], [0.353, 2.418, 8.081], [10.269, 0.332, 6.588], [8.254, 7.881, 8.409], [9.227, 2.825, 10.26], [8.756, 3.938, 7.844], [3.432, 5.638, 8.291], [9.342, 2.672, 8.675], [9.278, 7.186, 14.24], [1.387, 6.452, 12.796], [4.931, 1.632, 10.005], [4.479, 7.83, 11.241], [4.861, 6.355, 11.901], [1.845, 8.864, 15.259], [1.31, 6.721, 9.949], [0.407, 1.832, 6.543], [3.043, 1.366, 8.261], [9.001, 9.326, 8.391], [4.945, 4.82, 6.162], [0.233, 7.231, 5.493], [9.764, 6.022, 11.438], [9.237, 6.753, 5.931], [3.722, 7.624, 9.809], [8.638, 3.799, 6.217], [2.546, 6.866, 8.916], [3.883, 5.871, 6.736], [1.753, 7.31, 6.019], [0.915, 5.973, 11.319], [8.045, 2.815, 11.423], [3.106, 10.317, 10.623], [9.83, 2.774, 5.716], [2.514, 5.866, 5.841], [5.71, 3.415, 8.189], [1.533, 4.502, 11.155], [1.138, 10.187, 14.497], [7.04, 8.724, 6.015], [6.746, 3.509, 10.657], [4.955, 7.292, 14.188], [8.46, 1.379, 8.197], [5.419, 3.19, 9.8], [10.11, 9.751, 14.219], [4.424, 7.41, 6.761], [8.511, 7.13, 11.411], [5.634, 8.903, 5.211], [5.908, 6.336, 13.196], [2.827, 3.533, 11.261], [9.16, 6.843, 7.554], [8.917, 5.226, 5.504], [3.361, 1.2, 9.827], [8.015, 7.319, 9.889], [3.354, 1.25, 6.692], [6.888, 8.104, 7.537], [3.301, 8.421, 12.296], [7.098, 3.296, 5.92], [4.581, 2.198, 6.181], [8.854, 0.055, 7.347], [3.16, 3.149, 12.784], [7.566, 1.293, 11.769], [1.863, 7.658, 7.638], [7.348, 6.582, 12.407], [6.259, 5.15, 14.247], [3.206, 10.068, 12.245], [8.114, 7.74, 5.268], [9.109, 1.566, 22.774], [6.443, 10.435, 12.671], [7.904, 5.074, 19.181], [6.3, 1.564, 22.825], [9.11, 5.068, 22.772], [8.213, 8.567, 19.112], [1.37, 3.315, 21.013], [3.865, 8.565, 22.776], [2.815, 8.528, 19.132], [2.651, 1.636, 19.148], [1.734, 8.59, 17.384], [10.404, 10.313, 22.401], [0.321, 9.97, 17.782], [8.776, 3.275, 18.624], [3.86, 1.571, 22.77], [0.674, 3.592, 14.322], [7.737, 1.566, 21.302], [5.09, 1.628, 18.374], [3.901, 6.814, 20.816], [4.482, 0.276, 12.894], [9.116, 8.567, 22.775], [1.877, 10.464, 13.083], [5.532, 6.89, 17.014], [3.857, 5.068, 22.776], [6.299, 5.064, 22.826], [3.895, 3.322, 20.816], [2.615, 2.986, 14.64], [5.154, 6.815, 22.401], [6.756, 8.55, 17.494], [2.489, 5.066, 21.3], [1.483, 1.38, 17.451], [9.164, 6.612, 18.673], [4.262, 6.757, 18.692], [6.62, 3.316, 21.012], [10.407, 6.815, 22.397], [7.519, 9.254, 13.895], [7.848, 10.262, 17.113], [7.895, 1.538, 19.27], [5.305, 9.891, 16.91], [9.146, 3.314, 20.818], [1.42, 5.297, 17.351], [4.016, 3.429, 18.552], [7.737, 5.066, 21.301], [4.234, 10.278, 18.701], [9.149, 10.314, 20.817], [1.05, 5.066, 22.823], [5.188, 5.02, 18.926], [9.068, 0.01, 18.621], [1.05, 1.564, 22.829], [6.306, 8.567, 22.827], [6.623, 10.314, 21.009], [5.149, 3.316, 22.399], [8.66, 4.791, 15.681], [2.81, 10.334, 17.323], [6.625, 6.817, 21.015], [5.157, 10.314, 22.4], [1.373, 10.316, 21.013], [3.9, 10.312, 20.818], [0.494, 7.144, 18.077], [9.15, 6.817, 20.815], [6.547, 1.219, 14.387], [2.492, 8.566, 21.301], [2.486, 1.566, 21.302], [3.321, 4.888, 14.825], [2.652, 5.122, 19.05], [1.376, 6.817, 21.007], [7.486, 3.063, 17.109], [10.4, 3.314, 22.402], [10.194, 4.746, 18.173], [7.742, 8.566, 21.302], [1.056, 8.564, 22.824], [2.926, 6.864, 17.028], [2.857, 6.811, 14.476], [1.011, 6.004, 15.494], [3.96, 1.736, 15.472], [10.192, 1.858, 18.204], [9.782, 5.07, 13.987], [5.894, 1.455, 16.21], [2.193, 3.337, 17.04], [8.053, 6.968, 17.081], [5.42, 8.525, 19.04], [4.997, 3.76, 16.731], [4.154, 4.031, 10.424], [6.655, 5.069, 16.413], [8.606, 3.682, 12.669], [1.286, 1.061, 15.384]]}, "structure_after_r2SCAN": {"cell_angstrom": [10.5, 10.5, 28.0], "elements": "Si O Si O O O O O O Si O O Si O O O Si O O O Si O O O Si O O O O O Si O Si Si Si Si Si Si O O O O O Si Si O O O Si O O Si O Si Si O O Si O Si O O O O Si O O O O O Si O O Hf O O O O O O O O Hf Hf O Hf O O Hf O O O O O O O O O Hf Hf Hf Hf Hf Hf Hf O Hf O O O O O Hf Hf Hf Hf O O O Hf O O O Hf O O O Hf O O O O O Hf Hf O O O O Hf O Hf O O Pa O O O Pa Pa O O O O O Pa O O", "tags": "00101001100001000111111100000101000011100011011011010110011001000110111021122122111211212121211222121211122111121121221122221122221212211212122111111111111111", "positions_angstrom": [[4.132, 8.754, 5.873], [2.688, 8.373, 5.171], [8.935, 8.743, 13.536], [7.721, 10.191, 6.234], [9.049, 8.54, 11.891], [3.812, 10.216, 6.481], [1.936, 1.716, 5.992], [2.328, 2.118, 10.564], [5.683, 8.854, 11.336], [5.612, 3.394, 6.585], [0.353, 2.418, 8.081], [10.269, 0.332, 6.588], [8.254, 7.881, 8.409], [9.216, 2.853, 10.257], [8.756, 3.938, 7.844], [3.432, 5.638, 8.291], [9.342, 2.672, 8.675], [9.28, 7.283, 14.129], [1.365, 6.38, 12.696], [4.938, 1.62, 10.011], [4.456, 7.823, 11.197], [4.81, 6.341, 11.852], [1.724, 8.969, 15.025], [1.287, 6.733, 9.919], [0.407, 1.832, 6.543], [3.043, 1.366, 8.261], [9.001, 9.326, 8.391], [4.945, 4.82, 6.162], [0.233, 7.231, 5.493], [9.714, 6.007, 11.406], [9.237, 6.753, 5.931], [3.713, 7.633, 9.776], [8.638, 3.799, 6.217], [2.546, 6.866, 8.916], [3.883, 5.871, 6.736], [1.753, 7.31, 6.019], [0.861, 5.923, 11.226], [8.01, 2.824, 11.386], [3.103, 10.24, 10.492], [9.83, 2.774, 5.716], [2.514, 5.866, 5.841], [5.71, 3.415, 8.189], [1.456, 4.45, 11.005], [1.024, 10.292, 14.263], [7.04, 8.724, 6.015], [6.706, 3.532, 10.655], [4.926, 7.381, 14.079], [8.46, 1.379, 8.197], [5.401, 3.186, 9.776], [9.981, 9.89, 14.037], [4.424, 7.41, 6.761], [8.466, 7.125, 11.361], [5.634, 8.903, 5.211], [5.862, 6.375, 13.137], [2.785, 3.531, 11.162], [9.16, 6.843, 7.554], [8.917, 5.226, 5.504], [3.378, 1.169, 9.802], [7.958, 7.267, 9.852], [3.354, 1.25, 6.692], [6.888, 8.104, 7.537], [3.239, 8.405, 12.238], [7.098, 3.296, 5.92], [4.581, 2.198, 6.181], [8.854, 0.055, 7.347], [3.147, 3.285, 12.702], [7.554, 1.288, 11.687], [1.863, 7.658, 7.638], [7.315, 6.582, 12.368], [6.191, 5.209, 14.214], [3.132, 10.056, 12.113], [8.114, 7.74, 5.268], [8.98, 1.709, 22.499], [6.37, 10.474, 12.562], [7.759, 5.22, 18.866], [6.171, 1.707, 22.549], [8.98, 5.212, 22.496], [8.086, 8.718, 18.849], [1.241, 3.458, 20.737], [3.736, 8.708, 22.5], [2.686, 8.652, 18.876], [2.508, 1.772, 18.886], [1.588, 8.726, 17.136], [10.275, 10.456, 22.125], [0.194, 10.117, 17.523], [8.691, 3.407, 18.372], [3.731, 1.714, 22.495], [0.63, 3.698, 14.263], [7.608, 1.709, 21.026], [4.967, 1.745, 18.188], [3.772, 6.957, 20.54], [4.392, 0.269, 12.774], [8.986, 8.71, 22.499], [1.755, 10.49, 12.84], [5.408, 7.067, 16.796], [3.728, 5.212, 22.5], [6.17, 5.207, 22.55], [3.766, 3.465, 20.54], [2.574, 3.138, 14.534], [5.025, 6.958, 22.126], [6.626, 8.708, 17.244], [2.359, 5.21, 21.024], [1.358, 1.487, 17.19], [9.045, 6.764, 18.418], [4.13, 6.919, 18.43], [6.491, 3.459, 20.736], [10.278, 6.958, 22.121], [7.424, 9.258, 13.779], [7.72, 10.417, 16.854], [7.783, 1.682, 19.004], [5.181, 10.058, 16.694], [9.017, 3.457, 20.542], [1.299, 5.436, 17.146], [3.885, 3.527, 18.274], [7.608, 5.209, 21.025], [4.1, 10.403, 18.452], [9.02, 10.457, 20.542], [0.921, 5.209, 22.547], [5.088, 5.157, 18.538], [8.941, 0.157, 18.353], [0.92, 1.707, 22.553], [6.177, 8.71, 22.551], [6.494, 10.458, 20.734], [5.02, 3.459, 22.123], [8.57, 4.934, 15.58], [2.676, 10.444, 17.079], [6.496, 6.96, 20.739], [5.028, 10.457, 22.124], [1.244, 10.459, 20.737], [3.77, 10.455, 20.543], [0.374, 7.282, 17.859], [9.02, 6.96, 20.539], [6.448, 1.261, 14.209], [2.363, 8.71, 21.026], [2.357, 1.709, 21.026], [3.266, 5.057, 14.711], [2.566, 5.276, 18.805], [1.247, 6.96, 20.732], [7.344, 3.212, 16.916], [10.271, 3.457, 22.126], [10.111, 4.893, 18.02], [7.612, 8.709, 21.027], [0.927, 8.707, 22.549], [2.807, 7.024, 16.774], [2.791, 6.944, 14.3], [0.911, 6.118, 15.318], [3.851, 1.796, 15.3], [10.061, 1.992, 17.906], [9.692, 5.12, 13.908], [5.803, 1.588, 16.025], [2.112, 3.471, 16.831], [7.909, 7.12, 16.852], [5.301, 8.675, 18.809], [4.91, 3.769, 16.478], [4.104, 4.022, 10.33], [6.514, 5.211, 16.37], [8.548, 3.694, 12.646], [1.185, 1.156, 15.148]]}, "run_times": ["melt and quench of 2 cells with the learned potential PET-MAD, 64 runs (158 atoms): 2,570 to 5,644 s each on 4 vCPUs (AMD EPYC, Intel Xeon).", "r²SCAN relaxation, 128 runs (158 atoms): 248 to 4,506 s each on 16 vCPUs (AMD EPYC, Intel Xeon).", "HSE06 single point, 4 runs (158 atoms): 393 to 903 s each on 16 vCPUs (AMD EPYC, Intel Xeon)."]}